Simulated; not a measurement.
{"formula": "CuAu12Zn7", "space_group": "R-3", "property": "relaxed structure and formation energy", "method": {"name": "r²SCAN", "program": "dft", "known_error": "On alloys and other crystals with few anions or none in our tests, it missed measured formation enthalpies by 0.05 eV per atom and volumes by 1.5% on average. Its competing phases and elements may have used any of our builds. Put on one zero, their energies agreed within 0.13 meV per atom in nine of ten, but about one magnetic run in fifty ended in another state."}, "notes": ["A learned potential took the relaxation's first steps, and DFT finished it. No distortion of lower symmetry was looked for, except any that an order of spins or orbitals brings, so the crystal may be unstable against one.", "The values with spin–orbit coupling rest on a further run, with no atom moved. All the others leave it out.", "The hull is built from a list of measured and predicted phases of these elements, in the same method. Most of those were relaxed by a learned potential and then loosely by DFT, which in a few left the potential's cell as it was.", "In our tests the cohesive energies of 22 transition metals missed by 0.4 eV per atom on average, and a compound carries its elements' errors in proportion.", "The states at the Fermi level are averaged over about 0.1 eV.", "A label such as Au1 counts that element's sites, in the structure's order.", "The formation energy is relative to fcc Cu, fcc Au and hcp Zn.", "Our list of phases has no other structure of this formula, so none was compared."], "structure": {"cell": {"a": 11.969, "c": 8.089}, "sites": [["Cu", "3a", 0, 0, 0], ["Au", "18f", 0.0303, 0.2312, 0.5677], ["Au", "18f", 0.0617, 0.2341, 0.914], ["Zn", "3b", 0, 0, 0.5], ["Zn", "18f", 0.054, 0.2209, 0.2412]], "relaxed_in": "r²SCAN", "before_relaxation": {"source": "a calculated one from the Alexandria database", "space_group": "R-3", "cell": {"a": 12.15, "c": 8.175}, "sites": [["Cu", "3a", 0, 0, 0], ["Au", "18f", 0.0322, 0.2317, 0.5693], ["Au", "18f", 0.0621, 0.2355, 0.9168], ["Zn", "3b", 0, 0, 0.5], ["Zn", "18f", 0.0533, 0.2203, 0.2428]]}}, "values": {"formation_energy_eV_per_atom": -0.132, "energy_above_hull_meV_per_atom": 51, "cohesive_energy_eV_per_atom": 2.9, "band_gap_eV": 0.0, "states_at_fermi_level_per_eV_per_atom": 0.25, "unenhanced_sommerfeld_coefficient_mJ_per_K2_per_mol_of_atoms": 0.59, "density_g_per_cm3": 14.32, "volume_Å3_per_atom": 16.73, "magnetic_order": "none", "formation_energy_with_spin_orbit_eV_per_atom": -0.142, "band_gap_with_spin_orbit_eV": 0.0, "states_at_fermi_level_with_spin_orbit_per_eV_per_atom": 0.25, "dimensions_of_bonding": 3, "is_polar": false, "nearest_neighbours_Å": {"Cu–Au": 2.61, "Au–Zn": 2.65}, "neighbours": {"Cu": "6 Au at 2.61 Å and 6 Zn at 3.08 Å", "Au1": "6 Zn at 2.66 to 3.15 Å and 5 Au (1 at 2.82, 3 at 2.83 and 1 at 3.07 Å)", "Au2": "1 Cu at 2.61 Å, 4 Zn at 2.65 to 2.93 Å and 6 Au at 2.77 to 3.07 Å", "Zn1": "6 Au at 2.66 Å and 6 Zn at 3.18 Å", "Zn2": "9 Au at 2.65 to 3.15 Å, 2 Zn at 3.08 and 3.18 Å and 1 Cu at 3.08 Å"}, "lowest_mixture_of_other_formulas": [{"formula": "Au5Zn3", "space_group": "Ibam", "share_of_atoms": 0.8, "formation_energy_eV_per_atom": -0.192, "structure_is_from": "the Materials Project"}, {"formula": "CuAu2Zn", "space_group": "Fm-3m", "share_of_atoms": 0.2, "formation_energy_eV_per_atom": -0.153, "structure_is_from": "the Materials Project"}], "energy_above_that_mixture_meV_per_atom": 51}, "notes_on_the_results": {"notes": ["No lower state came from starting with parallel spins."]}, "run_times": {"relaxation_and_ground_state": ["The learned potential PET-MAD, first guess at the structure, which DFT may not use (20 atoms): 14 s on 4 vCPUs (AMD EPYC).", "r²SCAN single point (20 atoms, 3×3×3 k-mesh, spin-polarised): 22 s on 4 vCPUs (Intel Xeon).", "r²SCAN single point, 4 runs (20 atoms): from 14 s (5×5×5 k-mesh, spin-polarised, light settings) to 35 s (7×7×7 k-mesh) on 16 vCPUs (Intel Xeon), summing to 84 s.", "r²SCAN relaxation, 2 runs (20 atoms): 21 s (5×5×5 k-mesh, 5 steps) and 66 s (7×7×7 k-mesh, 4 steps) on 16 vCPUs (Intel Xeon).", "r²SCAN single point with band energies (20 atoms, 162 k-points, bands at 149 k-points): 72 s on 16 vCPUs (Intel Xeon).", "r²SCAN single point with density of states (20 atoms, 4×4×4 k-mesh, 8×8×8 k-mesh for the density of states): 34 s on 16 vCPUs (Intel Xeon).", "r²SCAN+SOC single point with density of states (20 atoms, 4×4×4 k-mesh, 8×8×8 k-mesh for the density of states): 81 s on 16 vCPUs (Intel Xeon).", "Together these used 98 vCPU-minutes."]}}